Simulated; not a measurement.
{"formula": "WMo3Se8", "space_group": "P-6m2", "property": "vacancy", "of": {"defect": "W vacancy", "charge": 0}, "method": {"name": "r²SCAN+rVV10 supercell, relaxed in a fixed cell", "program": "dft", "known_error": "In 25 pure metals the vacancy's energy was 0.3 eV from the measured one on average and up to 1.1 eV off, and five vacancies other than O's in compounds with a gap were 0.2 to 1.1 eV too low; no alloy or metallic compound was checked, and of magnetic compounds only two oxides, whose O vacancies were 0.3 and 0.9 eV too high."}, "notes": ["It is in a supercell of 108 atoms that repeats every 9.9 Å.", "In the compound the chemical potential of W is at most its element's, and wherever it is lower, the vacancy costs less by as much.", "Only the neutral defect was calculated, though in a crystal with a gap a charged one may cost less.", "The values leave out spin–orbit coupling."], "caution": "The crystal's structure or ground state is in some doubt; see the notes after the results.", "structure": {"cell": {"a": 3.304, "c": 26.215}, "sites": [["W", "1a", 0, 0, 0], ["Mo", "1b", 0, 0, 0.5], ["Mo", "2h", "1/3", "2/3", 0.2502], ["Se", "2g", 0, 0, 0.187], ["Se", "2g", 0, 0, 0.3135], ["Se", "2h", "1/3", "2/3", 0.0635], ["Se", "2h", "1/3", "2/3", 0.4368]], "relaxed_in": "r²SCAN+rVV10", "starting_structure": "an ordered model of a disordered alloy, made by putting other elements into a structure from the Materials Project or the Crystallography Open Database and relaxing it with the learned potential PET-OMat"}, "values": {"formation_energy_with_its_atom_put_in_its_element_eV": 5.44, "the_same_with_no_atom_moved_eV": 5.58, "element_as": "bcc W (space group Im-3m)", "change_of_net_moment_muB": null}, "ground_state": {"method": "r²SCAN+rVV10", "program": "dft", "energy_above_hull_meV_per_atom": 0, "magnetic_order": "none"}, "notes_on_the_results": {"notes": ["Relaxing moves the nearest atoms: 6 Se by 0.02 Å inwards.", "It has a moment of 2.75 μB. This cell's electrons don't divide between the spins in whole numbers, as a lone defect's would, so its moment is unsure. The crystal's gap in r²SCAN+rVV10 is 0.98 eV, and the vacancy leaves 6.0 empty states in it, about 0.4 eV above the valence band (from −0.2 to 0.8 eV in this cell).", "A learned potential (PET-OMat) gave DFT its first guess, and found no other low minimum by pushing the atoms around this vacancy. Five further starting structures for DFT had a new bond or two between the vacancy's anions. Those gave no clearly lower form.", "The remaining notes are on the crystal's structure and ground state.", "At its size, the gap in r²SCAN+rVV10 is typically 20 to 40% too narrow, by our tests, and can be under half the real one."]}, "run_times": {"this_property": ["The learned potential PET-OMat, relaxations of a supercell with a vacancy (107 atoms, 1 defect position): 58 s on 16 vCPUs (AMD EPYC).", "r²SCAN+rVV10 relaxation in a fixed cell, 11 runs (9 k-points): from 2.0 min (107 atoms, 5 steps) to 14 min (107 atoms, spin-polarised, 10 steps) on 16 vCPUs (AMD EPYC), summing to 71 min.", "r²SCAN+rVV10 single point, 20 runs (107 atoms, spin-polarised): from 2.4 min to 9.3 min (both of those: 9 k-points) on 16 vCPUs (AMD EPYC), summing to 1.8 h.", "r²SCAN+rVV10 single point, 2 runs (12 atoms): 13 s (81 k-points) and 31 s (288 k-points) on 4 vCPUs (AMD EPYC).", "Together these used 48 vCPU-hours.", "Its runs, timed or not, include those on the perfect crystal, but not any shared ones behind its element's energy."]}}